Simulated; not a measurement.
{"material": "amorphous Ta₇₆Ba₂₄ oxide", "family": "optical oxide films and glasses", "design": {"base": "Ta", "second": "Ba", "second_percent": 24, "third": null, "third_percent": 0, "fourth": null, "fourth_percent": 0}, "nominal_atomic_percent": {"Ba": 7.64, "O": 68.15, "Ta": 24.2}, "method": "One cell of this glass, which learned potentials quenched from the melt and DFT then relaxed. One cell's values scatter about the glass's. Springs kept the hot anions from pairing. So fast a quench leaves more disorder than a real glass has, and the composition may really crystallise or unmix. VASP then calculated the cells in r²SCAN+rVV10 at one k-point, without spin. A cell counts as relaxed if no force is over 0.15 eV/Å. A learned potential proposes how the ions follow a strain or a field, and directions in which it slides are pinned. That can leave one cell's modulus a fifth too high. The moduli are Voigt's averages, an upper bound. Neighbours are counted within 1.32 times the cation's usual distance to its three nearest anions, and their means are over the cations. The mean bond length averages each kind of bond's median. The formation energy is from the elements' crystals and molecules, whose runs had their own cutoff and k-meshes, with no correction. The electrons' responses are plain r²SCAN's. The spectrum is of independent electrons on a finer mesh, with the empty bands raised by HSE06's shift. Tauc's line is fitted where α is 30,000 to 200,000 per cm, and no gap is given where it ends well below the cells' lowest transitions. The index is at 633 nm, from ε∞ in a finite field, with that spectrum's dispersion.", "check_against_measurements": {"summary": "Against measurements on dense films and bulk glasses of oxides and oxynitrides, this method's mean error, and its root-mean-square error in a change, were: density 1% low and 5% (45 cases); Young's modulus 18% low and 21% (29 cases); index 1% high and 3% (34 cases); dielectric constant κ 3% low and 37% (76 cases); Tauc gap 13% low and 23% (31 cases, and 1 with no value). Over amorphous materials of all sorts, they were 1% high and 2% for 50 bond lengths, and 1% high and 13% for 53 coordination numbers. No formation energy or thermal conductivity was compared.", "properties": {"density": {"bar": "met", "least_change_taken_as_resolved": "12%"}, "Young's modulus": {"bar": "missed, with an error in a change of 21% (23% among films), against a bar of 11% and 64% for predicting no change", "least_change_taken_as_resolved": "26%"}, "refractive index": {"bar": "missed, with an error in a change of 4.1% among films, against a bar of 3.5% and 19% for predicting no change", "least_change_taken_as_resolved": "7%"}, "dielectric constant κ": {"bar": "missed, with an error in a change of 37% (45% among films), against a bar of 15% and 90% for predicting no change", "least_change_taken_as_resolved": "57%"}, "Tauc gap": {"bar": "missed, with an error in a change of 23%, against a bar of 9% and 39% for predicting no change", "least_change_taken_as_resolved": "26%"}, "mean bond length": {"bar": "missed, with an error in a change of 2.7% among films, against a bar of 2% and 22% for predicting no change", "least_change_taken_as_resolved": "4%"}, "mean coordination number": {"bar": "missed, with an error in a change of 13% (15% among films), against a bar of 10% and 69% for predicting no change", "least_change_taken_as_resolved": "17%"}}}, "atoms_in_the_cell": {"Ba": 7, "O": 67, "Ta": 24}, "density_g_per_cm3": 7.185, "youngs_modulus_gpa": 67.242, "mean_coordination": 6.194, "mean_bond_length_angstrom": 2.241, "formation_energy_ev_per_atom": -3.154, "static_dielectric_constant": 21.488, "refractive_index": 2.007, "tauc_gap_ev": 4.976, "bulk_modulus_gpa": 58.068, "shear_modulus_gpa": 25.724, "electronic_dielectric_constant": 3.883, "hse06_gap_between_levels_at_gamma_ev": 4.916, "failures": [], "structure_from_the_learned_potential": {"cubic_cell_side_angstrom": 11.421, "positions_angstrom": {"Ba": [[2.872, 9.06, 0.681], [9.185, 0.854, 9.909], [6.809, 8.031, 7.254], [2.046, 3.813, 0.723], [3.431, 5.945, 5.065], [1.569, 1.974, 5.073], [8.827, 2.049, 2.649]], "O": [[6.695, 3.337, 1.822], [4.566, 1.664, 1.726], [0.198, 8.544, 9.369], [11.169, 0.216, 3.526], [5.905, 4.583, 4.086], [1.134, 8.156, 4.075], [0.658, 2.331, 9.862], [4.427, 4.447, 1.705], [8.144, 4.894, 0.119], [2.343, 10.748, 4.752], [3.045, 10.672, 9.467], [9.594, 9.54, 7.329], [7.378, 10.08, 5.867], [5.365, 3.185, 7.535], [1.135, 10.089, 2.203], [9.771, 4.442, 7.139], [2.348, 7.008, 9.514], [6.108, 9.812, 3.172], [4.181, 8.362, 5.372], [10.103, 6.422, 11.227], [4.727, 8.368, 9.792], [10.756, 4.105, 1.413], [0.861, 4.935, 10.127], [4.844, 9.966, 7.586], [4.902, 10.762, 11.412], [8.065, 7.372, 9.702], [1.175, 7.131, 0.516], [6.95, 10.062, 9.503], [11.382, 10.565, 5.918], [4.392, 7.691, 2.411], [9.295, 0.74, 6.408], [5.31, 5.906, 10.721], [10.509, 2.755, 4.71], [3.604, 3.239, 4.098], [11.247, 2.387, 7.403], [4.84, 11.215, 5.351], [0.466, 5.778, 4.939], [8.679, 4.861, 3.097], [8.159, 2.476, 7.88], [9.749, 3.782, 9.726], [7.036, 5.625, 6.392], [5.336, 0.929, 9.428], [1.41, 1.916, 2.257], [10.337, 6.885, 2.445], [7.362, 4.963, 8.865], [0.024, 7.72, 6.727], [10.447, 6.162, 8.739], [9.467, 6.459, 5.312], [0.977, 4.839, 7.411], [0.405, 11.204, 8.679], [7.96, 3.509, 5.513], [8.416, 11.317, 4.047], [7.005, 8.684, 0.943], [1.396, 0.065, 11.387], [10.153, 9.099, 4.319], [2.033, 9.474, 7.137], [7.214, 0.958, 0.359], [2.828, 1.769, 8.151], [3.244, 1.879, 10.639], [6.953, 7.212, 4.167], [6.637, 6.2, 1.735], [3.602, 4.463, 9.289], [6.238, 1.545, 3.895], [5.529, 3.138, 10.757], [9.382, 9.802, 10.944], [4.603, 6.476, 7.575], [10.34, 1.05, 0.855]], "Ta": [[10.99, 5.892, 6.696], [9.671, 2.611, 6.3], [9.319, 10.476, 5.627], [5.971, 4.702, 0.676], [4.108, 6.422, 9.31], [5.464, 1.204, 0.079], [4.208, 2.674, 9.098], [5.117, 2.929, 3.078], [0.544, 6.854, 10.286], [3.617, 9.886, 6.092], [0.728, 10.067, 4.088], [4.912, 10.263, 9.476], [8.892, 5.555, 9.818], [7.853, 8.958, 10.717], [0.001, 3.764, 8.828], [7.496, 5.39, 4.548], [1.815, 0.716, 9.649], [9.567, 5.389, 1.461], [0.176, 9.506, 7.717], [10.844, 7.274, 4.165], [7.079, 3.859, 7.333], [0.467, 0.495, 1.641], [6.495, 11.097, 4.416], [6.16, 7.9, 2.512]]}}, "structure_relaxed_by_dft": {"cubic_cell_side_angstrom": 11.379, "positions_angstrom": {"Ba": [[2.956, 9.075, 0.8], [9.166, 0.833, 9.878], [6.785, 8.05, 7.207], [2.074, 3.774, 0.729], [3.446, 6.0, 4.874], [1.624, 1.992, 5.144], [8.798, 2.006, 2.713]], "O": [[6.689, 3.292, 1.782], [4.541, 1.641, 1.754], [0.115, 8.529, 9.291], [11.053, 0.209, 3.511], [5.916, 4.579, 4.064], [1.231, 8.134, 4.078], [0.69, 2.307, 9.921], [4.438, 4.425, 1.725], [8.108, 4.92, 0.124], [2.331, 10.741, 4.732], [3.025, 10.578, 9.459], [9.503, 9.588, 7.233], [7.303, 10.143, 5.839], [5.348, 3.145, 7.513], [1.109, 10.064, 2.204], [9.624, 4.467, 7.156], [2.285, 6.971, 9.319], [5.851, 9.774, 3.156], [4.206, 8.378, 5.363], [10.092, 6.394, 11.179], [4.705, 8.323, 9.768], [10.742, 4.024, 1.363], [0.845, 4.942, 10.146], [4.828, 9.954, 7.57], [4.896, 10.74, 0.009], [8.035, 7.341, 9.65], [1.244, 7.218, 0.475], [6.942, 10.016, 9.494], [11.29, 10.578, 5.859], [4.344, 7.519, 2.512], [9.184, 0.828, 5.98], [5.229, 5.87, 10.709], [10.603, 2.941, 4.742], [3.597, 3.249, 4.102], [11.101, 2.323, 7.469], [4.76, 11.261, 5.357], [0.58, 5.745, 4.988], [8.662, 4.833, 3.065], [8.129, 2.405, 7.804], [9.716, 3.762, 9.734], [7.06, 5.615, 6.394], [5.328, 0.903, 9.394], [1.414, 1.895, 2.275], [10.484, 6.759, 2.453], [7.304, 4.874, 8.89], [11.316, 7.701, 6.634], [10.428, 6.156, 8.697], [9.48, 6.342, 5.246], [0.929, 4.715, 7.402], [0.368, 11.167, 8.65], [7.947, 3.517, 5.457], [8.291, 11.027, 3.803], [6.948, 8.65, 0.985], [1.369, 0.031, 11.363], [10.163, 9.01, 4.271], [1.969, 9.462, 7.083], [7.219, 0.932, 0.366], [2.785, 1.735, 8.123], [3.248, 1.826, 10.606], [6.974, 7.234, 4.19], [6.614, 6.177, 1.761], [3.557, 4.435, 9.248], [6.253, 1.564, 3.896], [5.496, 3.123, 10.701], [9.363, 9.746, 10.954], [4.639, 6.442, 7.546], [10.272, 1.085, 0.856]], "Ta": [[10.923, 5.832, 6.704], [9.652, 2.645, 6.255], [9.247, 10.438, 5.432], [5.991, 4.708, 0.666], [4.069, 6.412, 9.253], [5.466, 1.228, 0.104], [4.187, 2.662, 9.058], [5.107, 2.949, 3.07], [0.551, 6.884, 10.233], [3.587, 9.882, 6.093], [0.724, 10.026, 4.082], [4.918, 10.238, 9.463], [8.853, 5.534, 9.771], [7.829, 8.905, 10.721], [0.028, 3.715, 8.885], [7.52, 5.38, 4.543], [1.815, 0.662, 9.627], [9.593, 5.348, 1.457], [0.094, 9.498, 7.645], [10.924, 7.197, 4.188], [7.067, 3.835, 7.307], [0.433, 0.505, 1.647], [6.383, 11.062, 4.368], [6.108, 7.867, 2.562]]}}, "run_times": ["melt and quench on the learned potential PET-MAD-S 1.6 (with VASP's single points, to correct its pressure), 6 runs (98 to 100 atoms): 6,971 to 7,671 s each on 4 vCPUs (AMD EPYC).", "r²SCAN+rVV10 relaxation in VASP, 6 runs (98 to 100 atoms): 942 to 3,714 s each on 16 vCPUs (AMD EPYC).", "r²SCAN response to a field in VASP, 4 runs (98 to 100 atoms): 1,897 to 3,795 s each on 16 vCPUs (AMD EPYC, Intel Xeon).", "r²SCAN+rVV10 force constants in VASP, 4 runs (98 to 100 atoms): 698 to 1,055 s each on 16 vCPUs (AMD EPYC, Intel Xeon).", "r²SCAN+rVV10 elastic constants in VASP, 6 runs (98 to 100 atoms): 1,018 to 1,855 s each on 16 vCPUs (AMD EPYC, Intel Xeon).", "HSE06 levels in VASP, 4 runs (98 to 100 atoms): 293 to 529 s each on 16 vCPUs (AMD EPYC, Intel Xeon).", "r²SCAN optical spectrum in VASP, 4 runs (98 to 100 atoms): 660 to 1,357 s each on 16 vCPUs (AMD EPYC, Intel Xeon)."]}